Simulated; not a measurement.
{"formula": "CoPdZn2", "space_group": "P4/mmm", "property": "optical response and colour of a metal", "method": {"name": "r²SCAN", "program": "dft", "known_error": "In our tests on 21 metals, its reflectance near 633 nm missed the measured one by 4 percentage points in the median, but by 19 to 28 in copper, TiN and AuAl₂, and in an earlier test by 38 in VN."}, "notes": ["The spectrum is that of independent particles, without local fields or spin–orbit coupling. The free electrons' damping isn't calculated, but taken as 0.1 eV. The transitions between bands are smeared by 0.1 eV, and their lifetimes, which would smooth peaks and dips, are left out.", "A reflectance is a flat surface's at normal incidence, and the colour is that of its mirror reflection in daylight. They and ε are means over polarisations. The film is free-standing and has that mean ε, and the sunlight is AM1.5G. The sphere is far smaller than the wavelength, and a value for a range is a mean over photon energy.", "These are the figures of the magnetic order that is given, and can change much with that order. The plasma energy and colour can be far off if the moments are false.", "The lowest plasmon is taken as the first energy at which ε₁ rises through zero with an ε₂ under 2, or under 5 if that zero is sharp. The strongest peak of energy loss can lie far higher. Over 8 eV ε₁ often grazes zero, so the plasmon can be many eV wide, and another zero could have counted. Its energy hasn't been tested against measurement.", "The remaining notes are on the crystal's structure and ground state.", "r²SCAN puts the magnetic metals Cr, Fe and Co too low in energy beside many of their compounds, so one that has been made can seem unstable, most of all where that element is among its competing phases.", "r²SCAN can give a metal moments that are too large, or that the real one lacks, and can choose the wrong order."], "values": {"unscreened_plasma_energy_of_free_electrons_eV": 5.99, "least_unscreened_plasma_energy_over_polarisations_eV": 5.7, "polarisation_of_plasmon_and_onset": "along c", "lowest_plasmon_eV": 12.68, "interband_onset_eV": null, "reflectance_percent": {"450 nm": 46, "550 nm": 52, "633 nm": 55, "650 nm": 56}, "permittivity_at_633_nm": {"ε1": -4.5, "ε2": 14}, "interband_ε2": {"0.5 eV": 39, "0.75 eV": 28, "1 eV": 28, "1.25 eV": 18, "1.5 eV": 15, "2 eV": 13, "3 eV": 10, "5 eV": 7.4}, "plasmonic_quality_−ε1/ε2_at_633_nm": 0.33, "colour_CIELAB": {"L*": 77, "a*": 1, "b*": 6, "C*": 6}, "sunlight_absorbed_by_an_opaque_piece_percent": 38, "daylight_through_a_10_nm_film_percent": 33, "width_of_hyperbolic_range_eV": 0.0, "absorption_of_a_small_sphere_in_water_um2_per_um3": {"400 to 700 nm": 22, "700 to 1350 nm": 6.2}, "mean_interband_ε2_from_800_to_2500_nm": 25}, "structure": {"cell": {"a": 2.842, "c": 6.482}, "sites": [["Co", "1a", 0, 0, 0], ["Pd", "1b", 0, 0, 0.5], ["Zn", "2h", 0.5, 0.5, 0.2397]], "relaxed_in": "r²SCAN", "starting_structure": "a calculated one from the Alexandria database"}, "ground_state": {"method": "r²SCAN", "program": "dft", "energy_above_hull_meV_per_atom": 78, "magnetic_order": "ferromagnetic"}, "notes_on_the_results": {"notes": ["The free electrons' plasma energy is 5.99 eV (5.7 across c and 6.5 along c). The plasmon is given for light polarised along c, where the crystal conducts best. That polarisation's ε₁ first rises through zero at 2.17 eV, but with an ε₂ of 15 that is too damped to count as a plasmon. The lowest zero that is sharp, or has little loss, is the plasmon at 12.68 eV.", "Up to 8 eV, the mean ε₂ of the transitions between bands has a local peak of 9.1 at 4.5 eV. For light polarised along c, the ε₂ of the transitions between bands is already over 1 at 0.3 eV, the lowest energy that is looked at, so no onset is given. A clear window, in which it stays under 1 just above the plasmon, is looked for only where the plasmon lies under 5 eV.", "At 633 nm, depending on the polarisation, it reflects 57% across c and 51% along c, a contrast of 6 points.", "The absorption of a small sphere of it in water has no strong, clear peak between 0.5 and 5 eV, but rises to 62 μm² per μm³ by 5 eV. The sphere's plasmon needs ε₁ near −3.5 and a small ε₂.", "From 2.90 eV to 4.61 eV, ε₁ is negative for one polarisation and positive for another, and that is the widest of several such stretches. But to count as hyperbolic it has to be larger in size than ε₂ in both, and no such range is 0.05 eV wide. Within that stretch it comes nearest at 3.96 eV, where ε is 2.6 + 7.8i across c and −2.4 + 7.2i along c."]}, "run_times": {"this_property": ["r²SCAN single point with independent-particle optics (4 atoms, 4,624 k-points, 2,312-point k-mesh for the optics, 60 bands, k·p interpolation between the k-points, spin-polarised): 2.3 min on 4 vCPUs (AMD EPYC)."]}}